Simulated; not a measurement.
{"formula": "CrAs", "space_group": "P6_3/mmc", "property": "optical response and colour of a metal", "method": {"name": "r²SCAN", "program": "dft", "known_error": "In our tests on 21 metals, its reflectance near 633 nm missed the measured one by 4 percentage points in the median, but by 19 to 28 in copper, TiN and AuAl₂, and in an earlier test by 38 in VN."}, "notes": ["The spectrum is that of independent particles, without local fields or spin–orbit coupling. The free electrons' damping isn't calculated, but taken as 0.1 eV. The transitions between bands are smeared by 0.1 eV, and their lifetimes, which would smooth peaks and dips, are left out.", "A reflectance is a flat surface's at normal incidence, and the colour is that of its mirror reflection in daylight. They and ε are means over polarisations. The film is free-standing and has that mean ε, and the sunlight is AM1.5G. The sphere is far smaller than the wavelength, and a value for a range is a mean over photon energy. The dip is the lowest clear local minimum from 390 to 750 nm, and its place is only rough.", "These are the figures of the magnetic order that is given, and can change much with that order. The plasma energy and colour can be far off if the moments are false.", "The lowest plasmon is taken as the first energy at which ε₁ rises through zero with an ε₂ under 2, or under 5 if that zero is sharp. The strongest peak of energy loss can lie far higher. Over 8 eV ε₁ often grazes zero, so the plasmon can be many eV wide, and another zero could have counted. Its energy hasn't been tested against measurement.", "The remaining notes are on the crystal's structure and ground state.", "r²SCAN can give a metal moments that are too large, or that the real one lacks, and can choose the wrong order.", "r²SCAN's large moments on Cr made several metals' volumes over 5% too large in our tests."], "values": {"unscreened_plasma_energy_of_free_electrons_eV": 3.05, "least_unscreened_plasma_energy_over_polarisations_eV": 2.76, "polarisation_of_plasmon_and_onset": "along c", "lowest_plasmon_eV": 20.14, "interband_onset_eV": null, "reflectance_percent": {"450 nm": 46, "550 nm": 42, "633 nm": 40, "650 nm": 41}, "permittivity_at_633_nm": {"ε1": 9.6, "ε2": 12}, "dip_in_reflectance": {"wavelength_nm": 620, "reflectance_percent": 40}, "interband_ε2": {"0.5 eV": 22, "0.75 eV": 34, "1 eV": 19, "1.25 eV": 14, "1.5 eV": 11, "2 eV": 12, "3 eV": 18, "5 eV": 11}, "colour_CIELAB": {"L*": 71, "a*": -1, "b*": -4, "C*": 4}, "sunlight_absorbed_by_an_opaque_piece_percent": 54, "daylight_through_a_10_nm_film_percent": 30, "width_of_hyperbolic_range_eV": 0.0, "absorption_of_a_small_sphere_in_water_um2_per_um3": {"400 to 700 nm": 10, "700 to 1350 nm": 6.4}, "mean_interband_ε2_from_800_to_2500_nm": 20}, "structure": {"cell": {"a": 3.757, "c": 5.467}, "sites": [["Cr", "2a", 0, 0, 0], ["As", "2c", "1/3", "2/3", 0.25]], "relaxed_in": "r²SCAN", "starting_structure": "a calculated one from the Materials Project"}, "ground_state": {"method": "r²SCAN", "program": "dft", "energy_above_hull_meV_per_atom": 0, "magnetic_order": "antiferromagnetic"}, "notes_on_the_results": {"notes": ["The free electrons' plasma energy is 3.05 eV (2.8 across c and 3.6 along c). The plasmon is given for light polarised along c, where the crystal conducts best. That polarisation's ε₁ first rises through zero at 0.54 eV, but with an ε₂ of 42 that is too damped to count as a plasmon. The lowest zero that is sharp, or has little loss, is the plasmon at 20.14 eV.", "Up to 8 eV, the mean ε₂ of the transitions between bands has local peaks of 34 at 0.7 eV and 18 at 2.9 eV. For light polarised along c, the ε₂ of the transitions between bands is already over 1 at 0.3 eV, the lowest energy that is looked at, so no onset is given. A clear window, in which it stays under 1 just above the plasmon, is looked for only where the plasmon lies under 5 eV.", "At 633 nm, depending on the polarisation, it reflects 42% across c and 37% along c, a contrast of 4 points by the unrounded values.", "The absorption of a small sphere of it in water has no strong, clear peak between 0.5 and 5 eV, but rises to 44 μm² per μm³ by 5 eV. The sphere's plasmon needs ε₁ near −3.5 and a small ε₂.", "From 3.89 eV to 4.95 eV, ε₁ is negative for one polarisation and positive for another, and that is the widest of several such stretches. But to count as hyperbolic it has to be larger in size than ε₂ in both, and no such range is 0.05 eV wide. Within that stretch it comes nearest at 4.48 eV, where ε is 1.2 + 12i across c and −3.0 + 12i along c."]}, "run_times": {"this_property": ["r²SCAN single point with independent-particle optics (4 atoms, 3,600 k-points, 31 empty bands, spin-polarised): 3.8 min on 16 vCPUs (AMD EPYC)."]}}